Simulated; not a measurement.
{"formula": "WSe2", "space_group": "P6_3/mmc", "property": "the optical frequencies, with the atoms that move in each", "method": {"name": "lattice dynamics at Γ, starting from the crystal as relaxed in vdW-DF-cx", "program": "VASP 6.6.1", "run_in": "vdW-DF-cx", "as_run": ["VASP calculated the vibrations at Γ from displacements in vdW-DF-cx, for the relaxed crystal."], "in_general": "The harmonic frequencies at the zone centre of the primitive cell are calculated in the ground state's own method and magnetic order, for a metal or an insulator. They leave out the longitudinal shift, anharmonicity and the rest of the zone, so they can't show that a crystal is stable. Against 15 or more crystals' measurements, r²SCAN's and HSE06's highest frequency was typically 2 or 3% off, more if soft. Our DFT code gives the force constants, or VASP the forces on displaced atoms, from which our own scripts take them. The scripts impose the crystal's symmetry and the acoustic sum rule, and find the modes."}, "notes": ["VASP calculated the vibrations at Γ from displacements in vdW-DF-cx, for the relaxed crystal."], "values": {"lowest_optical_vibration_at_Γ_in_cm⁻¹": 24, "highest_vibration_at_Γ_without_the_longitudinal_shift_in_cm⁻¹": 304}, "structure": {"cell": {"a": 3.281, "c": 12.992}, "sites": [["W", "2c", "1/3", "2/3", 0.25], ["Se", "4f", "1/3", "2/3", 0.6203]], "relaxed_in": "vdW-DF-cx", "starting_structure": "a measured one from the Crystallography Open Database"}, "notes_on_the_results": {"notes": ["Optical vibrations at Γ in cm⁻¹, each with the element that has the largest share of its kinetic energy: 24 (×2, 54% W), 38 (55% W), 171 (×2, 100% Se), 172 (×2, 100% Se), 242 (×2, 54% Se), 242 (×2, 54% Se), 244 (100% Se), 248 (100% Se), 302 (54% Se), 304 (55% Se). In a polar crystal these are the transverse frequencies.", "Each element's frequency in cm⁻¹, if one of its atoms moved in every primitive cell, all in step, with the other atoms held, as a root mean square over sites and directions: W 180 and Se 197. That leaves out the forces between an atom and its own copies, the nearest 3.3 Å away, so an atom that moved alone could be far faster. The root mean square of all the frequencies at Γ, with the three acoustic ones as zero, is 191 cm⁻¹."]}, "run_times": {"this_calculation": ["VASP, vdW-DF-cx forces in one displaced cell for Γ phonons, 4 runs (6 atoms, 192 k-points): 60 to 89 s each on 16 vCPUs, summing to 5.1 min."]}}